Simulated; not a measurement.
{"series": "Knocking atoms off a rearranged form of bare monoclinic HfO₂(001), then modified (O replaced by 2 Cl: 3 in the cell, or 2.8 per nm²), along the normal", "what_changes": "the kicked atoms", "about": "These values are gathered from the members' own records, and the series may have further members that aren't given here. A pair of members is compared in the methods that have both. The methods disagree on it if two put it in opposite orders, each by more than any stated margin, and it's otherwise too close to tell if one is within that margin. Signs are counted likewise. A percentage is null where the mean size is within the margin. Agreement between methods doesn't show that they're right.", "quantities": [{"quantity": "the least kick that takes it off, in eV", "methods_and_checks": ["Molecular dynamics in r²SCAN in VASP, on few k-points, with each threshold found to within 3%. Where surfaces are compared, each has one site, chosen for its few bonds to the host, and beside a foreign atom if any is. It needn't be the easiest site. A group's atoms all get the same velocity, and the threshold for a recoil of just one of them could be quite different. A sample was searched again in other functionals. Three thresholds in r²SCAN were checked against electron-beam damage. A threshold's largest part is the energy to free an atom, which was checked by 24 elements' cohesive energies, without zero-point or spin–orbit terms. In r²SCAN those are a mean of 0.36 eV (6%) off, and the differences between elements 0.51 eV (25%), of which 94% have the right sign. The three thresholds meet the marks that were set beforehand, and those differences miss theirs, of 20%. Neither check has a surface of this sort, so it's unchecked."], "members": [{"member": "Cl from atom 97, with 3 bonds to Hf", "note": "Its own record lists doubts.", "r²SCAN": 7.31}, {"member": "Hf from atom 87, with 6 bonds to Cl and O", "note": "HfCl₂O leaves. Its own record lists doubts.", "r²SCAN": 14.8}, {"member": "HfCl from atom 80, with 7 bonds to Hf and O", "note": "HfCl₂O leaves. It probably has to squeeze past another atom. Its own record lists doubts.", "r²SCAN": 21.4}, {"member": "HfCl from atom 83, with 7 bonds to Cl, Hf and O", "note": "HfClO₂ leaves. After a weaker kick it comes back while moving fast sideways, and might then bounce off.", "r²SCAN": 24.2}, {"member": "HfCl from atom 86, with 4 bonds to Cl and O", "note": "HfCl₂O leaves. After a weaker kick it comes back while moving fast sideways, and might then bounce off. Its own record lists doubts.", "r²SCAN": 11.6}, {"member": "HfCl from atom 87, with 6 bonds to Cl, Hf and O", "note": "HfCl₂O leaves. Its own record lists doubts.", "r²SCAN": 16.9}, {"member": "HfCl₂ from atom 86, with 5 bonds to Hf and O", "note": "HfCl₂O leaves. After a weaker kick it comes back while moving fast sideways, and might then bounce off. Its own record lists doubts.", "r²SCAN": 11.2}, {"member": "HfCl₂ from atom 87, with 6 bonds to Hf and O", "note": "HfCl₂O leaves. After a weaker kick it comes back while moving fast sideways, and might then bounce off. Its own record lists doubts.", "r²SCAN": 17.0}]}, {"quantity": "the frozen removal energy, in eV", "methods_and_checks": ["In VASP, on few k-points. The energy to take the kicked atoms far away with every atom frozen, theirs and the slab's, as single points on the r²SCAN structure. The slab and the free atoms are each neutral, and each the lowest that a few starting spins led to. The other methods start from r²SCAN's electronic states, and only rVV10 has long-range dispersion. Nothing relaxes, so it's more than a desorption energy. It can't be measured."], "members": [{"member": "Cl from atom 97, with 3 bonds to Hf", "note": "Its own record lists doubts.", "r²SCAN": 5.77, "r²SCAN+rVV10": 5.94, "PBEsol": 5.82, "RPBE": 5.05, "HSE06": 5.61}, {"member": "Hf from atom 87, with 6 bonds to Cl and O", "note": "Its own record lists doubts.", "r²SCAN": 23.82, "r²SCAN+rVV10": 24.15, "PBEsol": 23.73, "RPBE": 21.45, "HSE06": 23.94}, {"member": "HfCl from atom 80, with 7 bonds to Hf and O", "note": "Its own record lists doubts.", "r²SCAN": 20.89, "r²SCAN+rVV10": 21.4, "PBEsol": 20.98, "RPBE": 18.2, "HSE06": 20.72}, {"member": "HfCl from atom 83, with 7 bonds to Cl, Hf and O", "r²SCAN": 20.99, "r²SCAN+rVV10": 21.48, "PBEsol": 20.87, "RPBE": 18.45, "HSE06": 20.77}, {"member": "HfCl from atom 86, with 4 bonds to Cl and O", "note": "Its own record lists doubts.", "r²SCAN": 18.41, "r²SCAN+rVV10": 18.76, "PBEsol": 18.28, "RPBE": 16.44, "HSE06": 18.37}, {"member": "HfCl from atom 87, with 6 bonds to Cl, Hf and O", "note": "Its own record lists doubts.", "r²SCAN": 20.96, "r²SCAN+rVV10": 21.45, "PBEsol": 20.68, "RPBE": 18.31, "HSE06": 20.94}, {"member": "HfCl₂ from atom 86, with 5 bonds to Hf and O", "note": "Its own record lists doubts.", "r²SCAN": 14.94, "r²SCAN+rVV10": 15.46, "PBEsol": 15.08, "RPBE": 12.82, "HSE06": 14.7}, {"member": "HfCl₂ from atom 87, with 6 bonds to Hf and O", "note": "Its own record lists doubts.", "r²SCAN": 17.98, "r²SCAN+rVV10": 18.61, "PBEsol": 17.8, "RPBE": 15.21, "HSE06": 17.89}], "agreement": {"margin": 0.1, "all methods": {"on_each_member's_sign": {"agree": 8, "disagree": 0}, "on_each_pair's_order": {"agree": 25, "disagree": 3}}, "r²SCAN+rVV10 against r²SCAN": {"on_each_member's_sign": {"agree": 8, "disagree": 0}, "on_each_pair's_order": {"agree": 25, "disagree": 0, "too_close_to_tell": 3}, "mean_difference": 0.436, "mean_absolute_difference_as_percent_of_the_mean_size": 2.4, "mean_absolute_difference_in_changes_between_members_as_percent_of_their_mean_size": 2.8}, "PBEsol against r²SCAN": {"on_each_member's_sign": {"agree": 8, "disagree": 0}, "on_each_pair's_order": {"agree": 25, "disagree": 0, "too_close_to_tell": 3}, "mean_difference": -0.065, "mean_absolute_difference_as_percent_of_the_mean_size": 0.8, "mean_absolute_difference_in_changes_between_members_as_percent_of_their_mean_size": 2.9}, "RPBE against r²SCAN": {"on_each_member's_sign": {"agree": 8, "disagree": 0}, "on_each_pair's_order": {"agree": 25, "disagree": 0, "too_close_to_tell": 3}, "mean_difference": -2.23, "mean_absolute_difference_as_percent_of_the_mean_size": 12.4, "mean_absolute_difference_in_changes_between_members_as_percent_of_their_mean_size": 11.7}, "HSE06 against r²SCAN": {"on_each_member's_sign": {"agree": 8, "disagree": 0}, "on_each_pair's_order": {"agree": 25, "disagree": 0, "too_close_to_tell": 3}, "mean_difference": -0.102, "mean_absolute_difference_as_percent_of_the_mean_size": 0.7, "mean_absolute_difference_in_changes_between_members_as_percent_of_their_mean_size": 2.4}}}]}